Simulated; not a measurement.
{"formula": "Cs2ReClF6", "space_group": "C2/m", "property": "relaxed structure and formation energy", "method": {"name": "r²SCAN", "program": "dft", "known_error": "On oxides and halides in our tests, it missed measured formation enthalpies by 0.07 eV per atom and volumes by 1% on average. Its competing phases and elements may have used any of our builds. Put on one zero, their energies agreed within 0.13 meV per atom in nine of ten, but about one magnetic run in fifty ended in another state."}, "notes": ["The values with spin–orbit coupling rest on a further run, with no atom moved and the spins started along c. All the others leave it out.", "The hull is built from a list of measured and predicted phases of these elements, in the same method. Most of those were relaxed by a learned potential and then loosely by DFT, which in a few left the potential's cell as it was.", "In our tests the cohesive energies of 22 transition metals missed by 0.4 eV per atom on average, and a compound carries its elements' errors in proportion.", "A label such as F1 counts that element's sites, in the structure's order.", "The formation energy is relative to bcc Cs, hcp Re, Cl₂ molecules and F₂ molecules.", "Our list of phases has no other structure of this formula, so none was compared.", "The magnetic orders were compared without spin–orbit coupling, which is strong on Re, and can change which is lowest.", "r²SCAN can choose the wrong magnetic order, or give one to a crystal that really has none."], "caution": "Some of these results are doubtful; see the notes after them.", "values": {"formation_energy_eV_per_atom": -2.551, "energy_above_hull_meV_per_atom": 44, "cohesive_energy_eV_per_atom": 4.1, "band_gap_eV": 0.47, "gap_is_direct": false, "least_direct_gap_eV": 0.51, "density_g_per_cm3": 4.49, "volume_Å3_per_atom": 22.24, "magnetic_order": "ferromagnetic", "kind_of_order_is_decided_in_this_method": false, "net_moment_μB_per_formula_unit": 2.0, "formation_energy_with_spin_orbit_eV_per_atom": -2.548, "band_gap_with_spin_orbit_eV": 0.43, "dimensions_of_bonding": 3, "is_polar": false, "nearest_neighbours_Å": {"Re–F": 1.87, "Cs–F": 3.21, "Cs–Cl": 3.53}, "neighbours": {"Cs": "8 F (7 at 3.21 to 3.26 and 1 at 3.74 Å) and 3 Cl (2 at 3.53 and 1 at 3.75 Å) [2 more F at 4.23 Å]", "Re": "6 F (4 at 1.87 and 2 at 1.94 Å) [ReF₆ octahedron]", "Cl": "6 Cs (4 at 3.53 and 2 at 3.75 Å)", "F1": "1 Re at 1.94 Å and 4 Cs (2 at 3.24, 1 at 3.26 and 1 at 3.74 Å)", "F2": "1 Re at 1.87 Å and 2 Cs at 3.21 and 3.24 Å"}, "lowest_mixture_of_other_formulas": [{"formula": "Cs2ReF8", "space_group": "Pnma", "share_of_atoms": 0.55, "formation_energy_eV_per_atom": -2.741, "structure_is_by_analogy": true}, {"formula": "Cs2ReF6", "space_group": "P-3m1", "share_of_atoms": 0.3, "formation_energy_eV_per_atom": -2.798, "structure_is_from": "the Materials Project"}, {"formula": "Cs2ReCl6", "space_group": "Fm-3m", "share_of_atoms": 0.15, "formation_energy_eV_per_atom": -1.654, "structure_is_from": "the Materials Project"}], "energy_above_that_mixture_meV_per_atom": 44}, "structure": {"cell": {"a": 10.552, "b": 5.514, "c": 8.208, "beta": 111.33}, "sites": [["Cs", "4i", 0.2166, 0, 0.6736], ["Re", "2a", 0, 0, 0], ["Cl", "2d", 0, 0.5, 0.5], ["F", "4i", 0.1108, 0, 0.2474], ["F", "8j", 0.1118, 0.2398, 0.9629]], "relaxed_in": "r²SCAN", "before_relaxation": {"source": "a calculated one from the Alexandria database", "space_group": "C2/m", "cell": {"a": 11.237, "b": 5.597, "c": 8.335, "beta": 114.7}, "sites": [["Cs", "4i", 0.2059, 0, 0.6787], ["Re", "2a", 0, 0, 0], ["Cl", "2d", 0, 0.5, 0.5], ["F", "4i", 0.1135, 0, 0.2515], ["F", "8j", 0.1079, 0.2394, 0.965]]}}, "notes_on_the_results": {"notes": ["DFT reaches this structure both by itself and after a learned potential has taken the relaxation's first steps. No distortion of lower symmetry was looked for, except any that an order of spins or orbitals brings, so the crystal may be unstable against one.", "The lowest orders that were compared lie within 1 meV per magnetic atom of each other, so in this method the crystal would order only below about 10 K, if at all, unless other pairs of spins couple more strongly.", "The magnetic order is undecided, since the lowest states are too close to rank with confidence.", "The band gap is indirect, from the zone-boundary point k = (1, 0, −0.5) to Γ. Both edges of the gap belong to the majority spin. The least direct gap within one spin lies at the zone-boundary point k = (0, 0, 0.5). Here k is in the reciprocal axes of the conventional cell.", "Without a U, the gap in r²SCAN of a compound with moments on an open d shell can be several times too narrow."]}, "run_times": {"relaxation_and_ground_state": ["The learned potential PET-MAD, first guess at the structure, which DFT may not use (10 atoms): 19 s on 4 vCPUs (AMD EPYC).", "r²SCAN single point, 7 runs (10 atoms): from 7 s (98 k-points, light settings) to 19 s (48 k-points, spin-polarised) on 4 vCPUs (Intel Xeon), summing to 88 s.", "r²SCAN single point, 10 runs (spin-polarised): from 10 s (10 atoms, 240 k-points) to 22 s (20 atoms, 98 k-points) on 16 vCPUs (Intel Xeon), summing to 2.4 min.", "r²SCAN relaxation, 3 runs (10 atoms, spin-polarised): from 6 s (48 k-points, 2 steps) to 23 s (100 k-points, 6 steps) on 16 vCPUs (Intel Xeon), summing to 40 s.", "r²SCAN single point with band energies, 2 runs (10 atoms, 196 k-points, spin-polarised): 20 s (bands at 49 k-points) and 30 s (bands at 174 k-points) on 16 vCPUs (Intel Xeon).", "r²SCAN single point with band energies (10 atoms, 72 k-points, bands at 13 k-points, spin-polarised): 35 s on 4 vCPUs (Intel Xeon).", "r²SCAN+SOC single point with band energies (10 atoms, 72 k-points, bands at 13 k-points): 25 s on 16 vCPUs (Intel Xeon).", "Together these used 78 vCPU-minutes."]}}